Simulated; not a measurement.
{"formula": "HoAgPb", "space_group": "P6_3mc", "property": "optical response and colour of a metal", "method": {"name": "r²SCAN", "program": "our DFT code", "known_error": "In our tests on 21 metals, its reflectance near 633 nm missed the measured one by 4 percentage points in the median, but by 19 to 28 in copper, TiN and AuAl₂, and in an earlier test by 38 in VN."}, "notes": ["The spectrum is that of independent particles, without local fields or spin–orbit coupling. The free electrons' damping isn't calculated, but taken as 0.1 eV. The transitions between bands are smeared by 0.1 eV, and their lifetimes, which would smooth peaks and dips, are left out.", "A reflectance is a flat surface's at normal incidence, and the colour is that of its mirror reflection in daylight. They and ε are means over polarisations. The film is free-standing and has that mean ε, and the sunlight is AM1.5G. The sphere is far smaller than the wavelength, and a value for a range is a mean over photon energy.", "r²SCAN puts the filled d bands of Ag too high, so any transitions from them begin too low, in a true metal by some tenths of an eV. The 4f electrons of Ho are held in the core, so every transition from or to them is missing.", "The lowest plasmon is taken as the first energy at which ε₁ rises through zero with an ε₂ under 2, or under 5 if that zero is sharp. The strongest peak of energy loss can lie far higher. Over 8 eV ε₁ often grazes zero, so the plasmon can be many eV wide, and another zero could have counted. Its energy hasn't been tested against measurement.", "The remaining notes are on the crystal's structure and ground state.", "Ho is calculated as trivalent, with its 4f electrons held in the core, so their moment and levels are left out. Its PAW file is pslibrary's, regenerated with an added f projector that was set by agreement with VASP.", "The ground state's values with spin–orbit coupling are our DFT code's without it, plus the changes that VASP finds in r²SCAN, since our DFT code can't add it with our PAW files that hold 4f electrons in the core."], "caution": "The crystal's structure or ground state is in some doubt; see the notes after the results.", "values": {"unscreened_plasma_energy_of_free_electrons_eV": 1.96, "least_unscreened_plasma_energy_over_polarisations_eV": 1.39, "polarisation_of_plasmon_and_onset": "across c", "lowest_plasmon_eV": 12.77, "interband_onset_eV": null, "reflectance_percent": {"450 nm": 50, "550 nm": 56, "633 nm": 58, "650 nm": 58}, "permittivity_at_633_nm": {"ε1": 9.3, "ε2": 31}, "interband_ε2": {"0.5 eV": 4.7, "0.75 eV": 12, "1 eV": 25, "1.25 eV": 17, "1.5 eV": 16, "2 eV": 30, "3 eV": 16, "5 eV": 6.8}, "colour_CIELAB": {"L*": 79, "a*": 0, "b*": 5, "C*": 5}, "sunlight_absorbed_by_an_opaque_piece_percent": 48, "daylight_through_a_10_nm_film_percent": 17, "width_of_hyperbolic_range_eV": 0.0, "absorption_of_a_small_sphere_in_water_um2_per_um3": {"400 to 700 nm": 12, "700 to 1350 nm": 2.8}, "mean_interband_ε2_from_800_to_2500_nm": 16}, "structure": {"cell": {"a": 4.753, "c": 7.481}, "sites": [["Ho", "2a", 0, 0, 0], ["Ag", "2b", "1/3", "2/3", 0.1788], ["Pb", "2b", "1/3", "2/3", 0.7802]], "relaxed_in": "r²SCAN", "starting_structure": "a calculated one from the Materials Project"}, "ground_state": {"method": "r²SCAN", "program": "our DFT code", "energy_above_hull_meV_per_atom": 0, "magnetic_order_without_4f_moments": "none"}, "notes_on_the_results": {"notes": ["The free electrons' plasma energy is 1.96 eV (2.2 across c and 1.4 along c). The plasmon is given for light polarised across c, where the crystal conducts best. That polarisation's ε₁ first rises through zero at 0.40 eV, but with an ε₂ of 13 that is too damped to count as a plasmon. The lowest zero that is sharp, or has little loss, is the plasmon at 12.77 eV.", "Up to 8 eV, the mean ε₂ of the transitions between bands has local peaks of 25 at 1.0 eV and 33 at 1.9 eV. For light polarised across c, the ε₂ of the transitions between bands is already over 1 at 0.3 eV, the lowest energy that is looked at, so no onset is given. A clear window, in which it stays under 1 just above the plasmon, is looked for only where the plasmon lies under 5 eV.", "The absorption of a small sphere of it in water has no strong, clear peak between 0.5 and 5 eV, but rises to 81 μm² per μm³ by 5 eV. The sphere's plasmon needs ε₁ near −3.5 and a small ε₂.", "From 2.26 eV to 3.67 eV, ε₁ is negative for one polarisation and positive for another, and that is the widest of several such stretches. But to count as hyperbolic it has to be larger in size than ε₂ in both, and no such range is 0.05 eV wide. Within that stretch it comes nearest at 3.24 eV, where ε is 4.4 + 15i across c and −3.9 + 13i along c.", "The remaining notes are on the crystal's structure and ground state.", "Learned potentials relaxed some other structures of this formula and put them higher, and DFT didn't calculate them, so one may still be lower."]}, "run_times": {"this_property": ["Our DFT code, r²SCAN single point with independent-particle optics (6 atoms, 486 k-points, 52 empty bands): 17 min on 4 vCPUs (AMD EPYC)."]}}